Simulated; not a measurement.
{"formula": "Ce3InS6", "space_group": "P2_12_12", "property": "effective masses", "method": {"name": "r²SCAN without spin–orbit coupling or phonons, as the bare bands' conductivity masses, averaged over each edge's carriers at 300 K", "program": "The DFT code and BoltzTraP2 26.3.1", "known_error": "We have no test on magnets or on bands as narrow as its holes', whose masses depend strongly on the functional, and whose real carriers often hop as small polarons."}, "notes": ["A carrier's mass is the harmonic mean over directions.", "The distance to the next band is the least at one k-point, among the states within 0.1 eV of the edge.", "A density-of-states mass is that of one band with both spins which would hold as many carriers.", "Spin–orbit coupling on its heavy atoms can change the masses markedly.", "The moments are held in their order, which a real crystal may have lost at 300 K. Another order, even of nearly the same energy, can halve or double a heavy mass.", "Values are capped at 50 mₑ. A heavier mass is only rough, and the interpolation's noise can make it far too light.", "Coordinates of k are in the reciprocal axes of the conventional cell.", "The remaining notes are on the crystal's structure and ground state.", "r²SCAN leaves the 4f electron of trivalent Ce at the Fermi level, which can make an insulator a metal. A partly filled 4f shell has several states in r²SCAN, and a calculation can end in one that is up to 0.1 eV per atom above the lowest.", "Beside the open 4f shell of trivalent Ce, Eu or Yb, the gap in r²SCAN usually opens at the 4f levels, and was 4 to 8 times too narrow in our tests on five oxides.", "r²SCAN can choose the wrong magnetic order, or give one to a crystal that really has none."], "caution": "Some of these results are doubtful; see the notes after them.", "values": {"electron_mass_mₑ": 1.0, "electron_masses_by_direction_mₑ": {"along c": 0.7, "along a": 0.83, "along b": 2.6}, "electron_density_of_states_mass_mₑ": 0.77, "effective_density_of_conduction_states_at_300_K_per_cm3": 1.7e+19, "conduction_bottom_at": "Γ", "distance_to_the_next_conduction_band_of_its_spin_eV": 0.0, "distance_to_the_conduction_bottom_of_the_other_spin_eV": 0.05, "hole_mass_mₑ": 39, "hole_masses_by_direction_mₑ": {"along c": 16, "along a": "over 50", "along b": "over 50"}, "hole_density_of_states_mass_mₑ": 14, "effective_density_of_valence_states_at_300_K_per_cm3": 1.3e+21, "valence_top_at": "zone-boundary point k = (0, 0, 0.5)", "distance_to_the_next_valence_band_of_its_spin_eV": 0.0, "distance_to_the_valence_top_of_the_other_spin_eV": 0.24}, "structure": {"cell": {"a": 13.931, "b": 16.818, "c": 4.001}, "sites": [["Ce", "4c", 0.042, 0.2212, 0.2463], ["Ce", "4c", 0.1863, 0.6454, 0.2509], ["Ce", "4c", 0.2547, 0.3936, 0.2502], ["In", "2a", 0, 0, 0.7568], ["In", "2b", 0, 0.5, 0.7518], ["S", "4c", 0.021, 0.3975, 0.2517], ["S", "4c", 0.0927, 0.9188, 0.2525], ["S", "4c", 0.1136, 0.1122, 0.7483], ["S", "4c", 0.1083, 0.7473, 0.7512], ["S", "4c", 0.1824, 0.2867, 0.7504], ["S", "4c", 0.1876, 0.519, 0.7521]], "relaxed_in": "r²SCAN", "starting_structure": "a calculated one from the Open Quantum Materials Database"}, "ground_state": {"method": "r²SCAN", "program": "dft", "energy_above_hull_meV_per_atom": 0, "magnetic_order": "ferrimagnetic", "kind_of_order_is_decided_in_this_method": false}, "notes_on_the_results": {"notes": ["Holes, whose edge lies at the zone-boundary point k = (0, 0, 0.5): 16.4 mₑ along c, 73 along a and 350 along b, with a harmonic mean of 38.7. Their density-of-states mass, that of one band with both spins which would hold as many carriers as all their valleys do, is 13.8 mₑ. Two bands of one spin meet at the edge, to within 5 meV. The other spin's edge lies about 0.24 eV lower.", "HSE06 puts the valence top at Γ, so the holes' masses may differ from these.", "The gap of these bands, 0.23 eV, is well under HSE06's, 1.80, so their edges may be other states than the real ones, or have other shapes.", "The conduction band may be cerium's 4f, which r²SCAN misplaces.", "A check of the slopes at some points suggests that the interpolation makes the holes about 11% too heavy.", "The remaining notes are on the crystal's structure and ground state.", "The crystal's relaxation moved far from the starting structure.", "The magnetic order is undecided, since the lowest states are too close to rank with confidence."]}, "run_times": {"this_property": ["r²SCAN single point with band energies, 9 runs (40 atoms, 60 k-points, spin-polarised): from 18 min (bands at 1 k-point) to 22 min (bands at 160 k-points) on 32 vCPUs (AMD EPYC), summing to 2.9 h.", "BoltzTraP2, band interpolation and Boltzmann transport (40 atoms, 22 bands, 236 irreducible k-points): 11 s on 4 vCPUs (AMD EPYC).", "Together these used 94 vCPU-hours."]}}